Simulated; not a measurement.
{"formula": "La8RuZn2", "space_group": "C2/m", "property": "orbital make-up of the electronic states", "method": {"name": "r²SCAN, with Löwdin's projections of the states", "program": "our DFT code", "known_error": "In our tests on 61 crystals, our DFT code and VASP agreed within 0.05 eV on a centre and 1 point on a share nine times in ten, but another choice of orbitals often changes a share by 10 to 60% of itself, and typically moves a centre by 0.1 eV, or by 0.3 for an early metal's d and 0.7 for a metal's p."}, "notes": ["Our DFT code projects the states on free atoms' orbitals, made orthogonal by Löwdin's method, and our own script averages over energy, so counts and shares are approximate.", "A shell's centre is the mean energy of the middle 80% of its filled states, over all its element's atoms, and its marks are the means around their 10% and 90% points. Its count includes its share of the bonds, so a formally empty shell has one too.", "In our tests against measurement (in arXiv:1505.05245 and arXiv:2007.11150), r²SCAN put the d states of Zn and Cd 1.6 to 3.2 eV too high.", "Energies are from the Fermi level, and states are counted down to −12 eV, or −17 for La 5d and Zn 3d. A shell may have gaps between its marks, so its centre is a mean and needn't be a level. Weight in a distant band can pull a mark far out, and the centre too.", "Densities of states are of both spins, and are converged to about 5%, except beside narrow peaks and in dips. Those at the Fermi level are averaged over about 0.1 eV, so beside a steep edge they take in its tail.", "The rest of the states lies in shells that aren't named, such as most elements' outer s, or in no orbital, as between the atoms. Most metals' empty p shells aren't projected on, so their neighbours' counts and shares take in part of that weight.", "The d shell of La is wide enough to take in part of the neighbours' states, so its weight in the filled states and at the Fermi level can be too high.", "The f shell of La is empty in the free atom, so its count is mixed in from other states, and its weight in the filled states and at the Fermi level depends much on the projection."], "values": {"filled_shells": {"La 5d": {"electrons_per_atom": 2.4, "centre_eV": -1.18, "lower_mark_eV": -3.1, "upper_mark_eV": -0.2}, "La 4f": {"electrons_per_atom": 0.1, "centre_eV": -1.02, "lower_mark_eV": -2.7, "upper_mark_eV": -0.1}, "Ru 4d": {"electrons_per_atom": 7.3, "centre_eV": -2.09, "lower_mark_eV": -2.5, "upper_mark_eV": -1.2}, "Zn 3d": {"electrons_per_atom": 9.9, "centre_eV": -7.08, "lower_mark_eV": -7.1, "upper_mark_eV": -7.0}}, "states_at_the_fermi_level_per_eV_per_atom": 1.1, "mean_states_per_eV_per_atom_in_ranges_from_the_fermi_level": {"−1.5 to 0 eV": 1.09, "−0.3 to 0 eV": 1.11, "0 to 0.3 eV": 1.0, "0 to 1.5 eV": 1.34}, "shares_at_the_fermi_level_percent": {"La 5d": 73, "La 4f": 8, "Ru 4d": 4, "the rest": 15}, "states_at_the_fermi_level_per_eV_per_atom_of_its_element": {"La 5d": 1.1, "La 4f": 0.12, "Ru 4d": 0.46, "Zn 3d": 0.018}}, "structure": {"cell": {"a": 18.467, "b": 4.953, "c": 7.455, "beta": 93.14}, "sites": [["La", "4i", 0.096, 0, 0.4724], ["La", "4i", 0.1456, 0, 0.9882], ["La", "4i", 0.2844, 0, 0.6902], ["La", "4i", 0.4871, 0, 0.2265], ["Ru", "2a", 0, 0, 0], ["Zn", "4i", 0.3144, 0, 0.2724]], "relaxed_in": "r²SCAN", "starting_structure": "a calculated one from the Alexandria database"}, "ground_state": {"method": "r²SCAN", "program": "our DFT code", "energy_above_hull_meV_per_atom": 60, "magnetic_order": "none"}, "notes_on_the_results": {"notes": ["Within 1.5 eV of the Fermi level the density of states, per eV and atom and averaged over about 0.1 eV, is highest (2.06) at the upper end of that range. Within 1.5 eV of the Fermi level it is lowest (0.94) at +0.15 eV."]}, "run_times": {"this_property": ["Our DFT code, r²SCAN single point with density of states (11 atoms, 320 k-points, 1,764-point k-mesh for the density of states): 1.7 min on 16 vCPUs (AMD EPYC)."]}}